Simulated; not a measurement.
{"formula": "Zr2RuAl3", "space_group": "P6_3/mmc", "property": "electric field gradients and quadrupole couplings", "method": {"name": "r²SCAN", "program": "dft", "known_error": "In our tests on 74 crystals, none a known magnet or with a U, 83 quadrupole couplings lay typically 10% from the measured ones, but small ones can be far off, and in four salts with nearly degenerate d orbitals Fe's Mössbauer splittings were mostly 1.6 to 3 times too large."}, "notes": ["The gradients are for atoms at rest. Vzz is the tensor's principal value of largest size. A coupling is the size of eQVzz/h, for the isotope's tabulated quadrupole moment Q (Stone, IAEA, INDC(NDS)-0833, 2021).", "The gradients are those of the magnetic state, whose order, uneven filling of the orbitals or slight distortion can give a site a gradient or an asymmetry that the structure's symmetry forbids. Where it makes a site's atoms differ, the largest is given. An NQR line leaves out the hyperfine field of that order, which would split it."], "caution": "Some of these results are doubtful; see the notes after them.", "values": {"sites": {"Zr": {"Vzz_1e21_V_per_m2": 3.34, "asymmetry": 0.0, "isotope": "91Zr", "quadrupole_coupling_size_MHz": 14.2, "highest_NQR_line_MHz": 4.26}, "Ru": {"Vzz_1e21_V_per_m2": 4.19, "asymmetry": 0.0, "isotope": "101Ru", "quadrupole_coupling_size_MHz": 46.6, "highest_NQR_line_MHz": 14.0}, "Al": {"Vzz_1e21_V_per_m2": -1.93, "asymmetry": 0.16, "Vzz_axis": "along c", "isotope": "27Al", "quadrupole_coupling_size_MHz": 6.83, "highest_NQR_line_MHz": 2.04}}}, "structure": {"cell": {"a": 5.289, "c": 8.471}, "sites": [["Zr", "4f", "1/3", "2/3", 0.0565], ["Ru", "2a", 0, 0, 0], ["Al", "6h", 0.8341, 0.6682, 0.25]], "relaxed_in": "r²SCAN", "starting_structure": "a calculated one, made by putting other elements into a structure from the Materials Project or the Crystallography Open Database and relaxing it with the learned potential PET-OMat"}, "ground_state": {"method": "r²SCAN", "program": "dft", "energy_above_hull_meV_per_atom": 3, "magnetic_order": "ferromagnetic"}, "notes_on_the_results": {"notes": ["By Löwdin's projections, Al's p orbital along the axis of Vzz holds 0.92 electrons, and the two across it 0.76 each on average. These counts move charge from anions to cations, so they compare only between sites with like neighbours, and to about 0.03 electron. In our tests an imbalance of under 0.2 electron followed the gradient poorly.", "At Zr and Ru, a coarser mesh of k-points may change the gradient by up to a quarter, or by 0.04 × 10²¹ V/m² where it is small.", "The remaining notes are on the crystal's structure and ground state.", "DFT often gives a metal weak moments that the real one lacks, so this one's may not be real."]}, "run_times": {"this_property": ["r²SCAN single point with electric field gradients, 2 runs (12 atoms, spin-polarised): 16 s (600 k-points) and 25 s (1,152 k-points) on 16 vCPUs (AMD EPYC).", "r²SCAN single point (12 atoms, 600 k-points, spin-polarised): 16 s on 16 vCPUs (AMD EPYC).", "Together these used 15 vCPU-minutes."]}}